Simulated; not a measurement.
{"formula": "La3Pd3Pt", "space_group": "Imm2", "property": "relaxed structure and formation energy", "method": {"name": "r²SCAN", "program": "our DFT code", "known_error": "On alloys and other crystals with few anions or none in our tests, it missed measured formation enthalpies by 0.05 eV per atom and volumes by 1.5% on average. Its competing phases and elements may have used any of our builds. Put on one zero, their energies agreed within 0.13 meV per atom in nine of ten, but about one magnetic run in fifty ended in another state."}, "notes": ["A learned potential took the relaxation's first steps, and DFT finished it. No distortion of lower symmetry was looked for, except any that an order of spins or orbitals brings, so the crystal may be unstable against one.", "The values with spin–orbit coupling rest on a further run, with no atom moved. All the others leave it out. In our tests on six compounds, our DFT code and VASP differed by 0.01 eV per atom on average in the coupling's effect on the formation energy.", "The hull is built from a list of measured and predicted phases of these elements, in the same method. Most of those were relaxed by a learned potential and then loosely by DFT, which in a few left the potential's cell as it was.", "In our tests the cohesive energies of 22 transition metals missed by 0.4 eV per atom on average, and a compound carries its elements' errors in proportion.", "The states at the Fermi level are averaged over about 0.1 eV.", "A label such as La1 counts that element's sites, in the structure's order.", "The formation energy is relative to double hcp La, fcc Pd (ferromagnetic in r²SCAN, unlike the real metal; the moments lower that metal by about 10 meV per Pd atom) and fcc Pt.", "Our list of phases has no other structure of this formula, so none was compared."], "values": {"formation_energy_eV_per_atom": -0.925, "energy_above_hull_meV_per_atom": 64, "cohesive_energy_eV_per_atom": 5.18, "band_gap_eV": 0.0, "states_at_fermi_level_per_eV_per_atom": 0.62, "unenhanced_sommerfeld_coefficient_mJ_per_K2_per_mol_of_atoms": 1.46, "density_g_per_cm3": 9.04, "volume_Å3_per_atom": 24.43, "magnetic_order": "none", "formation_energy_with_spin_orbit_eV_per_atom": -0.912, "band_gap_with_spin_orbit_eV": 0.0, "states_at_fermi_level_with_spin_orbit_per_eV_per_atom": 0.63, "dimensions_of_bonding": 3, "is_polar": true, "nearest_neighbours_Å": {"Pd–Pt": 2.67, "Pd–Pd": 2.79, "La–Pd": 2.97, "La–Pt": 3.05}, "neighbours": {"La1": "5 Pd (4 at 2.97 and 1 at 3.21 Å), 2 Pt at 3.05 Å and 6 La (2 at 3.98 and 4 at 4.00 Å)", "La2": "7 Pd (4 at 2.98, 2 at 3.01 and 1 at 3.20 Å) and 6 La (2 at 3.98 and 4 at 4.00 Å)", "La3": "4 Pt at 3.18 Å, 8 Pd (4 at 3.27, 2 at 3.65 and 2 at 3.77 Å) and 2 La at 3.98 Å", "Pd1": "2 Pt at 2.83 Å and 7 La (4 at 2.97, 1 at 3.20 and 2 at 3.65 Å)", "Pd2": "2 Pd at 2.79 Å and 7 La (4 at 2.98, 1 at 3.21 and 2 at 3.77 Å)", "Pd3": "1 Pt at 2.67 Å, 2 Pd at 2.79 Å and 6 La (2 at 3.01 and 4 at 3.27 Å)", "Pt": "3 Pd (1 at 2.67 and 2 at 2.83 Å) and 6 La (2 at 3.05 and 4 at 3.18 Å)"}, "shortest_distances_of_other_pairs_Å": {"Pt–Pt": 3.98}, "lowest_mixture_of_other_formulas": [{"formula": "La3Pd5", "space_group": "Fdd2", "share_of_atoms": 0.571, "formation_energy_eV_per_atom": -0.879, "structure_is_by_analogy": true}, {"formula": "La2PdPt", "space_group": "P2_1/m", "share_of_atoms": 0.286, "formation_energy_eV_per_atom": -1.068, "structure_is_from": "Alexandria"}, {"formula": "LaPt", "space_group": "Cmcm", "share_of_atoms": 0.143, "formation_energy_eV_per_atom": -1.273, "structure_is_from": "the Materials Project"}], "energy_above_that_mixture_meV_per_atom": 64}, "structure": {"cell": {"a": 3.976, "b": 4.319, "c": 19.912}, "sites": [["La", "2a", 0, 0, 0], ["La", "2a", 0, 0, 0.3633], ["La", "2b", 0, 0.5, 0.1776], ["Pd", "2a", 0, 0, 0.524], ["Pd", "2a", 0, 0, 0.8387], ["Pd", "2b", 0, 0.5, 0.7499], ["Pt", "2b", 0, 0.5, 0.6159]], "relaxed_in": "r²SCAN", "before_relaxation": {"source": "a calculated one from the Alexandria database", "space_group": "Imm2", "cell": {"a": 3.989, "b": 4.387, "c": 19.741}, "sites": [["La", "2a", 0, 0, 0], ["La", "2a", 0, 0, 0.3645], ["La", "2b", 0, 0.5, 0.1783], ["Pd", "2a", 0, 0, 0.524], ["Pd", "2a", 0, 0, 0.8396], ["Pd", "2b", 0, 0.5, 0.7509], ["Pt", "2b", 0, 0.5, 0.6155]]}}, "notes_on_the_results": {"notes": ["No lower state came from starting with parallel or opposed spins."]}, "run_times": {"relaxation_and_ground_state": ["The learned potential PET-MAD, first guess at the structure, which DFT may not use (7 atoms): 11 s on 4 vCPUs (AMD EPYC).", "Our DFT code, r²SCAN single point, 9 runs (7 atoms): from 14 s (200 k-points, light settings) to 34 s (560 k-points) on 4 vCPUs (AMD EPYC), summing to 3.8 min.", "Our DFT code, r²SCAN single point, 2 runs (14 atoms, 100 k-points, spin-polarised, light settings): 24 to 33 s each on 16 vCPUs (AMD EPYC).", "Our DFT code, r²SCAN relaxation (7 atoms, 240 k-points, 6 steps): 13 s on 16 vCPUs (AMD EPYC).", "Our DFT code, r²SCAN single point with band energies (7 atoms, 240 k-points, bands at 229 k-points): 13 s on 16 vCPUs (AMD EPYC).", "Our DFT code, r²SCAN single point with density of states (7 atoms, 144 k-points, 1,152-point k-mesh for the density of states): 11 s on 16 vCPUs (AMD EPYC).", "Our DFT code, r²SCAN+SOC single point with density of states (7 atoms, 144 k-points, 1,152-point k-mesh for the density of states): 38 s on 16 vCPUs (AMD EPYC).", "Together these used 51 vCPU-minutes."]}}